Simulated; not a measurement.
{"property": "adsorption energy", "adsorbate": "AlMe2Cl", "adsorbate_name": "chlorodimethylaluminium", "adsorbate_formula": "C2H6AlCl", "surface": "bare RuAl(110)", "series": ["Adsorption of the methylaluminium chlorides on bare RuAl(110), changing the number of Cl", "Adsorption of compounds of Al on bare RuAl(110), changing the ligands", "Adsorption of AlMe2Cl on bare silicides and aluminides, changing the compound"], "definition": "The energy of the slab with one adsorbate, less those of the relaxed clean slab and the free adsorbate, so that a negative one means binding. It has no zero-point, thermal or spin–orbit term.", "method": "Plane-wave PAW DFT, with a dipole correction and Gaussian smearing of 0.2 eV, extrapolated to none. r²SCAN+rVV10 relaxed the slabs at a cutoff of 570 eV with a shifted 2×2 mesh, and their energies are single points with a Γ-centred 3×3 mesh. rev-vdW-DF2 and vdW-DF2 each relaxed the lowest structure and its references again, with no search of its own (so a looser form may be lower in it) and with the slab scaled to its own lattice, at 510 eV (570 for vdW-DF2). The free adsorbate is in a box, at Γ with 0.01 eV of smearing, relaxed from a conformer that the learned potential OrbMol chose. The DFT code's cutoffs are the middle of a smooth edge, and its single points have its search for lower electronic states. The slab's runs have no spin, though r²SCAN+rVV10 would lower the clean one's free energy at this smearing by 0.04 eV by making it magnetic, which is probably an artefact.", "slab": "The slab was cut from the bulk crystal, with 4 atomic layers. The lowest 2 are held at the bulk's places. Its cell has 32 Ru and 32 Al, and one adsorbate on one side, which is 1.00 per nm².", "search": "The learned potential PET-MAD with D3 and another learned potential proposed poses from 240 starts and 48 further moves. DFT took a few steps in 12 trials, and went on to relax 6. The search was for the whole molecule, and didn't look for its reactions, whose products may lie much lower. Starts were put in contact, so a barrier may lie between the gas and a structure here.", "known_errors": "Against 16 measured energies of NH₃ and small organic molecules on Cu, Ag, Au and Pt, r²SCAN+rVV10 failed our check. It missed them by 0.22 eV on average (31% of their mean), always binding too strongly, and changes between like cases by 0.22 eV (42%). The other methods' errors in the energies were 11% in rev-vdW-DF2, 34% in vdW-DF2 and 55% in RPBE (4 cases). None of those adsorbates had Al or Cl. Against the RPA on its own structures, on Cu, Ru, Mo and TiN, r²SCAN+rVV10 bound molecules more strongly by 0.42 eV on average (44%, in 38 cases), and atoms and radicals by 0.45 eV (12%, in 17). rev-vdW-DF2 did so by 21% and 13%. In 70 random cases, two searches that were at least as thorough as this one differed by over 0.05 eV in five (by up to 1.2 eV, or about 50%), and in a sixth only one of them found a minimum with the molecule whole. So a lower structure is missed in a few per cent or more. In 25 cases, 1.3 to 2 times the area moved the energy by 0.02 eV on average (1%), and 0.19 at most. On ten metallic faces two more held layers moved CO's and O's energies by 0.06 eV on average (2%), and by 0.13 at most.", "notes": ["The energies count from a single molecule, but its vapour can be largely dimers or larger clusters, from which it would bind less strongly."], "adsorption_energy_eV": {"r²SCAN+rVV10": -2.22, "rev-vdW-DF2": -1.94, "vdW-DF2": -1.04}, "agreement": "The 3 functionals agree on the sign. They span 1.18 eV, or 53% of r²SCAN+rVV10's value.", "the_same_from_half_of_[AlMe2Cl]2_eV": {"r²SCAN+rVV10": -1.5, "rev-vdW-DF2": -1.3, "vdW-DF2": -0.51}, "lower_product_from_another_start": {"about": "So in r²SCAN+rVV10 the whole adsorbate is at best metastable. The barrier to this wasn't calculated and may be high, and other products may lie lower.", "binding": "It is split into C2H6Al (bonded to the surface's Ru) and Cl (bonded to the surface's Al and Ru). Within the adsorbate 1 Al–Cl bond opened.", "energy_from_the_same_zero_eV": {"r²SCAN+rVV10": -2.48, "rev-vdW-DF2": null, "vdW-DF2": -1.02}, "why_null": {"rev-vdW-DF2": "It didn't keep this form in that functional. It is split into CH3Al (bonded to the surface's Ru), CH3 (bonded to the surface's Ru) and Cl (bonded to the surface's Al and Ru). Within the adsorbate 1 Al–C and 1 Al–Cl bonds opened."}}, "log10_of_the_desorption_rate_per_s": {"about": "Only an estimate, which takes the binding energy for the barrier. Its prefactor of 1e16 per second is assumed, and could be off by two or three powers of ten. Each 0.1 eV of error in the energy is about another, and r²SCAN+rVV10 mostly binds too strongly, so the true rate is probably higher, and may lie outside the range. A reaction may come first.", "150 °C": {"r²SCAN+rVV10": -10, "range_over_the_functionals": [-10, 4]}, "300 °C": {"r²SCAN+rVV10": -4, "range_over_the_functionals": [-4, 7]}}, "in_r²SCAN+rVV10": {"geometry": {"about": "A bond here is a distance within 0.4 Å of the sum of two covalent radii, or 0.3 Å with H.", "binding": "Its Al is bonded to 1 Al and 2 Ru of the surface; its Cl is bonded to 1 Ru of the surface; 1 of its C is bonded to 1 Ru of the surface.", "bonds_to_the_surface": {"adsorbate Al (which had bonds to 2 C and 1 Cl) to surface Ru": {"ang": [2.5, 2.69], "bond_index_ICOBI": [0.3, 0.24]}, "adsorbate Cl (which had bonds to 1 Al) to surface Ru": {"ang": [2.56], "bond_index_ICOBI": [0.23]}, "adsorbate C (which had bonds to 1 Al and 3 H) to surface Ru": {"ang": [2.35], "bond_index_ICOBI": [0.36]}, "adsorbate Al (which had bonds to 2 C and 1 Cl) to surface Al": {"ang": [2.7], "bond_index_ICOBI": [0.33]}}, "height_of_its_lowest_Al_over_the_outermost_Al_and_Ru_ang": 2.17, "its_most_changed_bonds_free_and_adsorbed_ang": {"Al–C": [[1.937, 2.101], [1.937, 1.958]], "Al–Cl": [[2.112, 2.236]], "C–H": [[1.094, 1.116], [1.093, 1.086], [1.091, 1.095], [1.093, 1.095]]}, "angles_free_and_adsorbed_deg": {"at its bonded Al": [[116.4, 116.5, 127.1], [106.6, 107.1, 114.6]]}, "largest_move_in_the_slab_but_for_H_ang": {"Ru": 0.22}, "shortest_distance_to_its_periodic_images_ang": 5.16}, "parts_of_the_energy_eV": {"straining_the_slab": 0.27, "straining_the_adsorbate": 1.42, "between_its_periodic_images_without_the_slab": -0.01, "joining_the_two_in_those_shapes": -3.9}, "rVV10's_term_within_the_whole_eV": -0.47, "bader_charges_e": {"net_on_the_adsorbate's_atoms": 0.16, "at_its_closest_bonds_before_and_after": {"adsorbate Cl (which had bonds to 1 Al)": [-0.85, -0.76], "adsorbate C (which had bonds to 1 Al and 3 H)": [-0.77, -0.58], "surface Ru": [-1.84, -1.94], "adsorbate Al (which had bonds to 2 C and 1 Cl)": [2.36, 2.24]}}, "dipole_of_the_free_adsorbate_debye": 2.09, "work_function_clean_and_covered_eV": [4.82, 4.66], "d_band_centre_of_the_clean_site_from_the_fermi_level_eV": {"Ru": -0.92}, "structure": {"about": "In Å, from the slab's nearest atom, with z along the outward normal.", "cell_ang": [[11.907, 0.0, 0.0], [-5.954, 8.42, 0.0], [0.0, 0.0, 27.0]], "adsorbate": ["Al 1.43 0.63 1.95", "C 1.45 2.18 3.15", "H 2.35 2.78 3.02", "H 1.42 1.88 4.20", "H 0.59 2.84 2.97", "C -0.38 -0.37 2.29", "H -1.11 0.34 2.65", "H 0.31 -0.54 3.15", "H -0.84 -1.35 2.23", "Cl 3.27 -0.56 2.41"], "nearest_atoms_of_the_slab": ["Ru 0.00 0.00 0.00", "Ru 3.09 0.02 -0.08", "Al -1.44 -2.13 -0.25", "Al 1.53 2.10 -0.31", "Al 4.52 -2.14 -0.24", "Al -1.44 2.12 -0.23", "Ru -2.92 -0.01 -0.25", "Al 1.53 -2.07 -0.25", "Ru 0.06 4.22 -0.24", "Ru 3.02 4.22 -0.23", "Ru 6.00 -0.01 -0.22", "Ru 0.08 -4.21 -0.23"]}}, "as_the_other_functionals_relaxed_it": {"rev-vdW-DF2": {"lattice_longer_by_percent": 0.5, "bond_from_its_Al_to_Ru_ang": 2.51}, "vdW-DF2": {"lattice_longer_by_percent": 2.7, "binding": "Its Al is bonded to 1 Ru of the surface; its Cl is bonded to 1 Ru of the surface.", "bond_from_its_Al_to_Ru_ang": 2.75}}, "orbital_levels_from_the_vacuum_eV": {"about": "An empty level within 1.2 eV of the vacuum is left out.", "r²SCAN+rVV10": {"free_adsorbate": {"highest_filled": -6.88}}}, "runs_below": "They are those on the slab with its adsorbate, and any that ran out of memory. The references' had like inputs, and are left out with their warnings. The first steps were stopped after six on purpose, which the DFT code can call a failure.", "run_times": ["relaxations with a learned potential, and not DFT (74 atoms): 36 s on one shared H100.", "search for poses with the learned potential PET-MAD-S 1.6.0 and D3 (74 atoms): 1,149 s on 16 vCPUs (AMD EPYC).", "r²SCAN+rVV10 first steps from several poses in the DFT code, 4 runs (74 atoms): 295 to 1,030 s each on 8 vCPUs (AMD EPYC).", "r²SCAN+rVV10 relaxation, 6 runs (74 atoms): 70 to 849 s each on 8 vCPUs (AMD EPYC).", "r²SCAN+rVV10 single point, 2 runs (74 atoms): 353 to 650 s each on 8 vCPUs (AMD EPYC).", "rev-vdW-DF2 relaxation, 2 runs (74 atoms): 227 to 364 s each on 8 vCPUs (AMD EPYC).", "rev-vdW-DF2 single point, 2 runs (74 atoms): 74 to 141 s each on 8 vCPUs (AMD EPYC).", "vdW-DF2 relaxation, 2 runs (74 atoms): 241 to 888 s each on 8 vCPUs (AMD EPYC).", "vdW-DF2 single point, 2 runs (74 atoms): 97 to 181 s each on 8 vCPUs (AMD EPYC).", "run in the DFT code that needed more memory: 62 s on 8 vCPUs (AMD EPYC)."]}